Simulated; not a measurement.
{"formula": "La5O4(SeO3)2Br3", "space_group": "C2/m", "property": "electric field gradients and quadrupole couplings", "method": {"name": "r²SCAN", "program": "dft", "known_error": "In our tests on 74 crystals, 83 quadrupole couplings of various elements lay typically 10% from the measured ones, and within 25% four times in five, though small ones can be far off."}, "notes": ["The gradients are for atoms at rest. Vzz is the tensor's principal value of largest size. A coupling is the size of eQVzz/h, for the isotope's tabulated quadrupole moment Q (Stone, IAEA, INDC(NDS)-0833, 2021). A site's number counts its element's sites in the structure's order.", "The remaining notes are on the crystal's structure and ground state.", "The gap in r²SCAN is typically 20 to 30% too narrow, by our tests."], "caution": "Some of these results are doubtful; see the notes after them.", "structure": {"cell": {"a": 13.061, "b": 5.689, "c": 10.316, "beta": 94.03}, "sites": [["La", "2a", 0, 0, 0], ["La", "4i", 0.2954, 0, 0.1065], ["La", "4i", 0.3832, 0, 0.7596], ["Se", "4i", 0.0757, 0, 0.6967], ["Br", "2d", 0, 0.5, 0.5], ["Br", "4i", 0.1858, 0, 0.3725], ["O", "4i", 0.2006, 0, 0.7485], ["O", "8j", 0.039, 0.2307, 0.7936], ["O", "8j", 0.1486, 0.2543, 0.0603]], "relaxed_in": "r²SCAN", "starting_structure": "a guess, made by putting other elements into another crystal's structure, and relaxing or resizing it with learned potentials"}, "values": {"sites": {"La1": {"Vzz_1e21_V_per_m2": -13.1, "asymmetry": 0.15, "isotope": "139La", "quadrupole_coupling_size_MHz": 65.3, "highest_NQR_line_MHz": 14.0}, "La2": {"Vzz_1e21_V_per_m2": -6.98, "asymmetry": 0.91, "isotope": "139La", "quadrupole_coupling_size_MHz": 34.8, "highest_NQR_line_MHz": 6.79}, "La3": {"Vzz_1e21_V_per_m2": -12.8, "asymmetry": 0.59, "isotope": "139La", "quadrupole_coupling_size_MHz": 64.0, "highest_NQR_line_MHz": 13.2}, "Se": {"Vzz_1e21_V_per_m2": -36.1, "asymmetry": 0.11}, "Br1": {"Vzz_1e21_V_per_m2": 8.74, "asymmetry": 0.28, "Vzz_axis": "towards a neighbouring La", "isotope": "79Br", "quadrupole_coupling_size_MHz": 65.2, "highest_NQR_line_MHz": 33.0}, "Br2": {"Vzz_1e21_V_per_m2": 3.21, "asymmetry": 0.88, "Vzz_axis": "along b", "isotope": "79Br", "quadrupole_coupling_size_MHz": 23.9, "highest_NQR_line_MHz": 13.4}, "O1": {"Vzz_1e21_V_per_m2": 13.6, "asymmetry": 0.17, "isotope": "17O", "quadrupole_coupling_size_MHz": 8.42, "highest_NQR_line_MHz": 2.51}, "O2": {"Vzz_1e21_V_per_m2": 13.5, "asymmetry": 0.1, "isotope": "17O", "quadrupole_coupling_size_MHz": 8.38, "highest_NQR_line_MHz": 2.51}, "O3": {"Vzz_1e21_V_per_m2": -1.26, "asymmetry": 0.56, "isotope": "17O", "quadrupole_coupling_size_MHz": 0.781, "highest_NQR_line_MHz": 0.222}}}, "ground_state": {"method": "r²SCAN", "program": "dft", "energy_above_hull_meV_per_atom": 0, "magnetic_order": "none"}, "notes_on_the_results": {"notes": ["By Löwdin's projections, Br1's p orbital along the axis of Vzz holds 1.77 electrons, and the two across it 1.90 each on average; Br2's p orbital along the axis of Vzz holds 1.80 electrons, and the two across it 1.84 each on average. These counts move charge from anions to cations, so they compare only between sites with like neighbours, and to about 0.03 electron. In our tests an imbalance of under 0.2 electron followed the gradient poorly.", "Where the asymmetry is near 1, Vzz's sign and axis say little."]}, "run_times": {"this_property": ["r²SCAN single point with electric field gradients (20 atoms, 108 k-points): 9 s on 16 vCPUs (Intel Xeon).", "r²SCAN single point (20 atoms, 108 k-points): 33 s on 16 vCPUs (Intel Xeon).", "Together these used 11 vCPU-minutes."]}}